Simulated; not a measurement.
{"formula": "Sr3YPt8", "space_group": "R3m", "property": "electric field gradients and quadrupole couplings", "method": {"name": "r²SCAN", "program": "dft", "known_error": "These runs use's own PAW data, which differ from the ground state's."}, "notes": ["The gradients are for atoms at rest. Vzz is the tensor's principal value of largest size. A coupling is the size of eQVzz/h, for the isotope's tabulated quadrupole moment Q (Stone, IAEA, INDC(NDS)-0833, 2021). A site's number counts its element's sites in the structure's order.", "Spin–orbit coupling is left out, which can move the gradients at and beside Pt. In our tests it moved some heavy elements' by next to nothing, and Bi's in Bi₂Se₃ by over half."], "caution": "Some of these results are doubtful; see the notes after them.", "structure": {"cell": {"a": 5.501, "c": 26.919}, "sites": [["Sr", "3a", 0, 0, 0], ["Sr", "3a", 0, 0, 0.1244], ["Sr", "3a", 0, 0, 0.497], ["Y", "3a", 0, 0, 0.6226], ["Pt", "3a", 0, 0, 0.3108], ["Pt", "3a", 0, 0, 0.8112], ["Pt", "9b", 0.165, 0.835, 0.8966], ["Pt", "9b", 0.1685, 0.8315, 0.3921]], "relaxed_in": "r²SCAN", "starting_structure": "a calculated one from the Alexandria database"}, "values": {"sites": {"Sr1": {"Vzz_1e21_V_per_m2": 1.42, "asymmetry": 0.0, "isotope": "87Sr", "quadrupole_coupling_size_MHz": 10.5, "highest_NQR_line_MHz": 1.75}, "Sr2": {"Vzz_1e21_V_per_m2": -0.25, "asymmetry": 0.0, "isotope": "87Sr", "quadrupole_coupling_size_MHz": 1.82, "highest_NQR_line_MHz": 0.304}, "Sr3": {"Vzz_1e21_V_per_m2": -1.39, "asymmetry": 0.0, "isotope": "87Sr", "quadrupole_coupling_size_MHz": 10.3, "highest_NQR_line_MHz": 1.71}, "Y": {"Vzz_1e21_V_per_m2": 0.16, "asymmetry": 0.0}, "Pt1": {"Vzz_1e21_V_per_m2": -20.9, "asymmetry": 0.0, "Vzz_axis": "along c"}, "Pt2": {"Vzz_1e21_V_per_m2": -29.9, "asymmetry": 0.0, "Vzz_axis": "along c"}, "Pt3": {"Vzz_1e21_V_per_m2": -24.9, "asymmetry": 0.27, "Vzz_axis": "at 34° to its shortest bond (to Pt)"}, "Pt4": {"Vzz_1e21_V_per_m2": -25.3, "asymmetry": 0.19, "Vzz_axis": "at 35° to its shortest bond (to Pt)"}}}, "ground_state": {"method": "r²SCAN", "program": "dft", "energy_above_hull_meV_per_atom": 31, "magnetic_order": "none"}, "notes_on_the_results": {"notes": ["By Löwdin's projections in the DFT code, Pt2's d orbitals hold 9.05 electrons, and dxy + dx²−y² − (dxz + dyz)/2 − dz² is +0.14, with z along the axis of Vzz; Pt3's d orbitals hold 9.01 electrons, and dxy + dx²−y² − (dxz + dyz)/2 − dz² is +0.13, with z along the axis of Vzz; Pt4's d orbitals hold 9.02 electrons, and dxy + dx²−y² − (dxz + dyz)/2 − dz² is +0.15, with z along the axis of Vzz. These counts move charge from anions to cations, so they compare only between sites with like neighbours, and to about 0.03 electron. A positive imbalance makes Vzz more positive, but uneven p orbitals, which aren't counted, often outweigh it.", "The gradient at Pt1, Pt2, Pt3 and Pt4 is what is left of large parts that cancel.", "At Sr1, Sr2, Sr3 and Y, a coarser mesh of k-points may change the gradient by up to a quarter, or by 0.04 × 10²¹ V/m² where it is small.", "We haven't compared a gradient at Pt1, Pt2, Pt3 and Pt4 with measurement, so the known error doesn't cover it."]}, "run_times": {"this_property": ["r²SCAN single point with electric field gradients (12 atoms, 864 k-points): 1.7 min on 4 vCPUs (Intel Xeon).", "r²SCAN single point with electric field gradients on a coarser k-mesh as a check (12 atoms, 500 k-points): 39 s on 4 vCPUs (Intel Xeon).", "r²SCAN single point (12 atoms, 500 k-points): 68 s on 4 vCPUs (AMD EPYC).", "Together these used 14 vCPU-minutes."]}}